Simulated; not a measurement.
{"reaction": "Cr(Me-amd)3 → Cr(Me-amd)2 + Me-amd", "what": "Loss of Me-amd from tris(N,N'-dimethylacetamidinato)chromium as a radical, in the gas", "ligands": {"Me-amd": "N,N'-dimethylacetamidinato"}, "about": "Each species is calculated as one uncharged molecule in vacuum, in its lowest form found, whatever its form in a real solid, liquid or vapour. Molecules are chosen to fill series, and some have never been made.", "series": ["Loss of Me-amd from M(Me-amd)3 as a radical, in the gas", "Loss of X from CrX3 as a radical, in the gas"], "method": {"program": "The DFT code, in Gaussian basis sets, with all electrons and scalar relativity (X2C).", "structures": "Shapes, conformers and spins were searched with the learned potential OrbMol-v2. The lowest few of each spin were then relaxed in PBE0-D3(BJ), which also gave the harmonic vibrations. That used x2c-TZVPPall on C and H, and the energies' basis on other atoms.", "energies": "Single points on those structures, each with a search for lower electronic states, in x2c-TZVPPall (quadruple zeta from K on) with added diffuse functions, and with no counterpoise correction. Open shells are unrestricted, and so is a singlet where that lowers it. Each species has the spin that is lowest in ωB97M-V, which is the main method. ωB97M(2) is a double hybrid. Its second-order term can fail badly for a partly filled d shell, above all in the first row.", "thermal_terms": "An ideal gas at 1 bar, of rigid rotors with PBE0-D3(BJ)'s unscaled harmonic vibrations. The entropy of modes under about 100 cm⁻¹ is damped by Grimme's formula. Only one conformer counts, so entropies and free energies of floppy molecules are rough. All the methods share these terms, and the spin–orbit shift.", "charges_and_bond_orders": "Intrinsic charges and spin populations come from the DFT code's own form of intrinsic atomic orbitals, and bond orders are Wiberg–Mayer indices in similar orbitals.", "spin_orbit_coupling": "Only degenerate radicals' first-order lowering is counted, from their PBE0 orbitals, or for a free atom from the DFT code's built-in PBE atom."}, "check_against_measurements": "This reaction counts as unchecked, as the check had too few cases like it. On 30 measured transition metals' bond enthalpies (nearly all to F, Cl or methyl, and none of them to Zr or Hf), ωB97M-V is off by a mean of 18 kJ/mol (4.8%), and passes the marks that were set beforehand.", "check_of_the_search": "Of 139 random reactions that were searched again, with 2.5 times the effort and other random starts, 0 of 263 species and 2 of 32 saddles came out over 4 kJ/mol lower. The largest fall in a barrier was 41 kJ/mol (13%). The reaction enthalpies moved by a mean of 0.1 kJ/mol (0.04%). That leaves out 1 whose repeat hadn't ended.", "products_less_reactants": {"enthalpy_at_298_K_kJ_per_mol": {"ωB97M-V": 269.3, "PBE0-D3(BJ)": 257.0, "r²SCAN-D4": 290.5, "ωB97M(2)": 292.8}, "agreement": "The 4 values agree on its sign. They span 36 kJ/mol, or 13% of ωB97M-V's.", "its_parts_kJ_per_mol": {"ωB97M-V electronic energy": 280.5, "spin–orbit shift": 0.0, "PBE0-D3(BJ) zero-point energy": -9.4, "heating to 298 K": -1.8}, "PBE0-D3(BJ)_entropy_at_298_K_J_per_mol_K": 177, "ωB97M-V_Gibbs_energy_at_1_bar_kJ_per_mol": {"298 K": 216, "500 K": 176, "700 K": 135}, "D3(BJ)_dispersion's_part_of_PBE0's_value_kJ_per_mol": 26.8}, "the_broken_bond_in_PBE0-D3(BJ)": {"ligand": "Me-amd", "binds": "by 2 of its 2 possible donor atoms", "distances_Å": {"Cr–N": [2.039, 2.039]}, "sum_of_those_bonds'_orders": 0.83, "ligand's_intrinsic_charge_e": -0.45, "ligand's_Bader_charge_e": -0.6, "electronic_energy_to_part_the_unrelaxed_fragments_kJ_per_mol": 414, "their_relaxation_afterwards_kJ_per_mol": {"the rest": -113, "the ligand": -33}}, "ceilings_on_the_rate": {"method": "A rough ceiling, as no path was searched: the equilibrium constant, times the rate at which the two products would rejoin if every collision of hard spheres 5 Å across did so, and at most kT/h. A barrier to rejoining, a change of spin or the need to line up makes the real rate lower, perhaps by powers of ten. It's the forward rate alone, in the high-pressure limit, so a small molecule at a reactor's pressure can be far slower, and a surface far faster. The rates aren't checked against measurements, and an error of 10 kJ/mol changes one 8-fold at 300 °C. The methods share their entropies, whose error can be tenfold too, and isn't in the spread.", "200 °C": {"log10_of_the_rate_per_s": {"ωB97M-V": -10.3, "PBE0-D3(BJ)": -9.0, "r²SCAN-D4": -12.7, "ωB97M(2)": -12.9}, "spread_across_methods_in_powers_of_ten": 4.0, "in_ωB97M-V": {"set_by": "the products' parting", "ΔH_kJ_per_mol": 267, "log10_of_the_prefactor_of_exp(−ΔH/RT)_per_s": 19.2}}, "300 °C": {"log10_of_the_rate_per_s": {"ωB97M-V": -5.0, "PBE0-D3(BJ)": -3.9, "r²SCAN-D4": -7.0, "ωB97M(2)": -7.2}, "spread_across_methods_in_powers_of_ten": 3.3, "in_ωB97M-V": {"set_by": "the products' parting", "ΔH_kJ_per_mol": 266, "log10_of_the_prefactor_of_exp(−ΔH/RT)_per_s": 19.2}}, "400 °C": {"log10_of_the_rate_per_s": {"ωB97M-V": -1.3, "PBE0-D3(BJ)": -0.4, "r²SCAN-D4": -3.0, "ωB97M(2)": -3.1}, "spread_across_methods_in_powers_of_ten": 2.8, "in_ωB97M-V": {"set_by": "the products' parting", "ΔH_kJ_per_mol": 265, "log10_of_the_prefactor_of_exp(−ΔH/RT)_per_s": 19.3}}}, "species": [{"species": "Cr(Me-amd)3", "name": "tris(N,N'-dimethylacetamidinato)chromium", "formula": "C12H27CrN6", "spin": "quartet", "⟨S²⟩_in_ωB97M-V": 3.772, "spins_tried": ["doublet", "quartet"], "starts_relaxed": {"by the learned potential": 38, "by DFT, until clearly higher": 3}, "in_PBE0-D3(BJ)": {"bonds_to_the_centre": [{"ligand": "Me-amd", "count": 3, "binds": "by 2 of its 2 possible donor atoms", "distances_Å": {"Cr–N": [2.035, 2.038]}, "sum_of_those_bonds'_orders": 0.83, "ligand's_intrinsic_charge_e": -0.45}], "angles_degrees": {"N–Cr–N": [65, 95, 96, 101, 160]}, "centre's_charge_e": {"intrinsic": 1.35, "Bader": 1.78}, "centre's_intrinsic_spin_population": 3.0, "dipole_moment_D": 0.17, "highest_filled_level_eV": -4.94, "orbital_gap_eV": 4.65, "zero_point_energy_kJ_per_mol": 1030.0, "entropy_at_298_K_J_per_mol_K": 762, "strongest_harmonic_infrared_bands_[cm⁻¹,km/mol]": [[1270, 328], [1431, 293], [1615, 1109], [2972, 428], [2982, 350]], "atoms_Å": "Cr 0.000 0.000 0.000; C -0.013 2.545 2.089; N -0.227 1.211 1.623; C -0.882 0.277 2.286; C -1.373 0.400 3.694; N -1.042 -0.809 1.550; C -1.533 -2.046 2.066; H -0.947 3.101 2.243; H 0.556 2.588 3.027; H 0.562 3.087 1.338; H -2.450 0.225 3.736; H -0.900 -0.357 4.323; H -1.162 1.382 4.110; H -1.700 -2.735 1.238; H -0.827 -2.532 2.755; H -2.487 -1.936 2.599; C -2.922 0.916 -1.204; N -1.499 0.832 -1.098; C -0.645 1.524 -1.827; C -1.011 2.400 -2.983; N 0.598 1.337 -1.418; C 1.742 1.793 -2.140; H -3.310 1.918 -0.977; H -3.298 0.631 -2.195; H -3.365 0.230 -0.481; H -0.620 3.409 -2.833; H -2.089 2.459 -3.118; H -0.563 2.014 -3.901; H 1.899 1.247 -3.082; H 1.691 2.861 -2.388; H 2.633 1.642 -1.530; C 2.852 -0.911 1.371; N 1.764 -0.921 0.446; C 1.579 -1.832 -0.490; C 2.539 -2.928 -0.830; N 0.426 -1.656 -1.111; C 0.035 -2.392 -2.271; H 2.872 -1.797 2.020; H 2.750 -0.041 2.020; H 3.833 -0.837 0.883; H 2.857 -2.840 -1.871; H 2.053 -3.900 -0.723; H 3.420 -2.906 -0.192; H -0.991 -2.127 -2.530; H 0.658 -2.171 -3.150; H 0.063 -3.479 -2.117"}}, {"species": "Cr(Me-amd)2", "name": "bis(N,N'-dimethylacetamidinato)chromium", "formula": "C8H18CrN4", "spin": "quintet", "⟨S²⟩_in_ωB97M-V": 6.012, "spins_tried": ["singlet", "triplet", "quintet"], "starts_relaxed": {"by the learned potential": 46, "by DFT, until clearly higher": 5}, "in_PBE0-D3(BJ)": {"bonds_to_the_centre": [{"ligand": "Me-amd", "count": 2, "binds": "by 2 of its 2 possible donor atoms", "distances_Å": {"Cr–N": [2.053, 2.057]}, "sum_of_those_bonds'_orders": 0.76, "ligand's_intrinsic_charge_e": -0.53}], "angles_degrees": {"N–Cr–N": [65, 115, 180]}, "centre's_charge_e": {"intrinsic": 1.06, "Bader": 1.36}, "centre's_intrinsic_spin_population": 4.01, "dipole_moment_D": 0.0, "highest_filled_level_eV": -4.62, "orbital_gap_eV": 4.27, "zero_point_energy_kJ_per_mol": 686.5, "entropy_at_298_K_J_per_mol_K": 578, "strongest_harmonic_infrared_bands_[cm⁻¹,km/mol]": [[1267, 201], [1437, 248], [1555, 113], [1605, 917], [2981, 513]], "atoms_Å": "Cr 0.000 0.000 0.000; C 2.234 2.472 0.151; N 1.413 1.379 0.577; C 1.412 0.910 1.814; C 2.255 1.440 2.931; N 0.570 -0.101 1.970; C 0.399 -0.764 3.226; H 2.018 3.407 0.685; H 2.049 2.661 -0.907; H 3.308 2.271 0.257; H 2.911 0.653 3.311; H 1.620 1.754 3.763; H 2.865 2.283 2.618; H 0.027 -0.097 4.016; H 1.324 -1.225 3.598; H -0.333 -1.564 3.112; C -2.235 -2.471 -0.151; N -1.411 -1.380 -0.578; C -1.410 -0.911 -1.815; C -2.253 -1.441 -2.933; N -0.568 0.100 -1.971; C -0.399 0.765 -3.226; H -3.309 -2.266 -0.253; H -2.048 -2.662 0.906; H -2.024 -3.406 -0.687; H -1.617 -1.777 -3.754; H -2.880 -2.270 -2.614; H -2.892 -0.648 -3.328; H -1.323 1.234 -3.591; H 0.339 1.559 -3.114; H -0.037 0.098 -4.020"}}, {"species": "Me-amd", "name": "the neutral radical of the N,N'-dimethylacetamidinato ligand", "formula": "C4H9N2", "smiles": "C[N]C(C)=NC", "spin": "doublet", "⟨S²⟩_in_ωB97M-V": 0.786}], "run_times": ["search over shapes, conformers and spins, with the learned potential OrbMol-v2, 3 runs (15 to 46 atoms): 58 to 356 s each on 4 vCPUs (AMD EPYC, Intel Xeon).", "PBE0-D3(BJ) relaxations and vibrations, in the DFT code, 2 runs (31 to 46 atoms): 2,993 to 10,885 s each on 16 vCPUs (AMD EPYC).", "single points in four functionals, with PBE0's charges and bond orders, in the DFT code, 2 runs (31 to 46 atoms): 317 to 692 s each on 16 vCPUs (AMD EPYC).", "PBE0-D3(BJ) relaxations and vibrations, in the DFT code (15 atoms): 69 s on 4 vCPUs (AMD EPYC).", "single points in four functionals, with PBE0's charges and bond orders, in the DFT code (15 atoms): 68 s on 4 vCPUs (AMD EPYC).", "PBE0-D3(BJ) single points of the two unrelaxed fragments, in the DFT code (31 atoms): 41 s on 16 vCPUs (AMD EPYC)."]}